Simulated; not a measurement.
{"formula": "Ni5Si", "space_group": "Cm", "property": "relaxed structure and formation energy", "method": {"name": "r²SCAN", "program": "dft", "known_error": "On magnetic metals in our tests, it missed measured formation enthalpies by 0.08 eV per atom and volumes by 2% on average. Its competing phases and elements may have used any of our builds. Put on one zero, their energies agreed within 0.13 meV per atom in nine of ten, but about one magnetic run in fifty ended in another state."}, "notes": ["A learned potential took the relaxation's first steps, and DFT finished it. No distortion of lower symmetry was looked for, except any that an order of spins or orbitals brings, so the crystal may be unstable against one.", "The hull is built from a list of measured and predicted phases of these elements, in the same method. Most of those were relaxed by a learned potential and then loosely by DFT, which in a few left the potential's cell as it was.", "In our tests the cohesive energies of 22 transition metals missed by 0.4 eV per atom on average, and a compound carries its elements' errors in proportion.", "The states at the Fermi level are averaged over about 0.1 eV.", "A label such as Ni1 counts that element's sites, in the structure's order.", "The formation energy is relative to ferromagnetic fcc Ni and diamond Si.", "r²SCAN can give a metal moments that are too large, or that the real one lacks, and can choose the wrong order."], "caution": "Some of these results are doubtful; see the notes after them.", "values": {"formation_energy_eV_per_atom": -0.183, "energy_above_hull_meV_per_atom": 108, "cohesive_energy_eV_per_atom": 4.84, "band_gap_eV": 0.0, "states_at_fermi_level_per_eV_per_atom": 1.1, "unenhanced_sommerfeld_coefficient_mJ_per_K2_per_mol_of_atoms": 2.59, "density_g_per_cm3": 8.47, "volume_Å3_per_atom": 10.5, "magnetic_order": "ferromagnetic", "kind_of_order_is_decided_in_this_method": false, "net_moment_μB_per_formula_unit": 1.59, "dimensions_of_bonding": 3, "is_polar": true, "nearest_neighbours_Å": {"Ni–Si": 2.35, "Ni–Ni": 2.42}, "neighbours": {"Ni1": "3 Si (2 at 2.36 and 1 at 2.60 Å) and 9 Ni at 2.42 to 2.54 Å [anticuboctahedron]", "Ni2": "2 Si at 2.42 Å and 10 Ni at 2.43 to 2.54 Å [anticuboctahedron]", "Ni3": "2 Si at 2.35 Å and 10 Ni at 2.42 to 2.62 Å [anticuboctahedron]", "Ni4": "2 Si at 2.36 Å and 10 Ni at 2.43 to 2.62 Å [anticuboctahedron]", "Ni5": "11 Ni at 2.42 to 2.56 Å and 1 Si at 2.53 Å [anticuboctahedron]", "Si": "10 Ni at 2.35 to 2.60 Å and 2 Si at 2.54 Å [anticuboctahedron]"}, "lowest_mixture_of_other_formulas": [{"formula": "Ni3Si", "space_group": "Pm-3m", "share_of_atoms": 0.667, "formation_energy_eV_per_atom": -0.437, "structure_is_from": "the Materials Project"}, {"formula": "Ni", "share_of_atoms": 0.333}], "energy_above_that_mixture_meV_per_atom": 108}, "structure": {"cell": {"a": 9.028, "b": 2.541, "c": 5.734, "beta": 106.6}, "sites": [["Ni", "2a", 0, 0, 0], ["Ni", "2a", 0.0346, 0, 0.5944], ["Ni", "2a", 0.3171, 0, 0.6771], ["Ni", "2a", 0.3625, 0, 0.245], ["Ni", "2a", 0.6574, 0, 0.34], ["Si", "2a", 0.7021, 0, 0.9244]], "relaxed_in": "r²SCAN", "before_relaxation": {"source": "a calculated one from the Alexandria database", "space_group": "Cm", "cell": {"a": 9.175, "b": 2.579, "c": 5.752, "beta": 106.65}, "sites": [["Ni", "2a", 0, 0, 0], ["Ni", "2a", 0.0333, 0, 0.5934], ["Ni", "2a", 0.316, 0, 0.6794], ["Ni", "2a", 0.3625, 0, 0.242], ["Ni", "2a", 0.658, 0, 0.3391], ["Si", "2a", 0.6996, 0, 0.9235]]}}, "notes_on_the_results": {"notes": ["Another state ties with parallel spins, which are shown by convention.", "Another structure of this formula, one from Alexandria in space group Cmmm, lies 79 meV per atom below the crystal. That structure has a formation energy of −0.263 eV per atom and 10.5 Å³ per atom, and is listed with 6 atoms in its primitive cell. On its own mesh of k-points, that structure's gap is zero in r²SCAN.", "The magnetic order is undecided, since the lowest states are too close to rank with confidence."]}, "run_times": {"relaxation_and_ground_state": ["The learned potential PET-OMat, first guess at the structure, which DFT may not use (6 atoms): 15 s on 4 vCPUs (AMD EPYC).", "r²SCAN single point, 8 runs (6 atoms): from 21 s (144 k-points, spin-polarised) to 57 s (480 k-points, spin-polarised, light settings) on 4 vCPUs (Intel Xeon), summing to 4.6 min.", "r²SCAN single point, 25 runs (spin-polarised): from 10 s (12 atoms, 324 k-points, light settings) to 67 s (12 atoms, 800 k-points) on 16 vCPUs, summing to 8.6 min.", "r²SCAN relaxation, 2 runs (spin-polarised): 40 s (6 atoms, 576 k-points, 7 steps) and 2.2 min (12 atoms, 800 k-points, 5 steps) on 16 vCPUs (Intel Xeon).", "r²SCAN single point, 3 runs (6 atoms, 480 k-points, spin-polarised, light settings): 4.1 to 7.4 min each on 4 vCPUs (Intel Xeon), summing to 16 min.", "r²SCAN single point, 3 runs (12 atoms, 240 k-points, spin-polarised, light settings): 1.9 to 3.8 min each on 16 vCPUs, summing to 9.2 min.", "r²SCAN single point with band energies, 2 runs (6 atoms, 1,600 k-points, spin-polarised): 56 s (bands at 437 k-points) and 2.0 min (bands at 436 k-points) on 16 vCPUs (Intel Xeon).", "Together these used 7.6 vCPU-hours."]}}